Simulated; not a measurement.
{"formula": "Ba2CePaS6", "space_group": "P2_1/c", "property": "relaxed structure and formation energy", "method": {"name": "r²SCAN+rVV10", "program": "dft", "known_error": "On compounds of Pa to Cm in our tests, with or without rVV10, it missed over 50 measured formation enthalpies by 0.07 to 0.08 eV per atom and 147 volumes by 2.2% on average. Its competing phases and elements may have used any of our builds. Put on one zero, their energies agreed within 0.13 meV per atom in nine of ten, but about one magnetic run in fifty ended in another state."}, "notes": ["A learned potential took the relaxation's first steps, and DFT finished it. No distortion of lower symmetry was looked for, except any that an order of spins or orbitals brings, so the crystal may be unstable against one.", "The values with spin–orbit coupling rest on a further run, with no atom moved and the spins started along c. All the others leave it out. With Pa to Cm we haven't tested the coupling's effect on the formation energy against measurement, and it can differ much between functionals and between programs.", "The hull is built from a list of measured and predicted phases of these elements, in the same method. Most of those were relaxed by a learned potential and then loosely by DFT, which in a few left the potential's cell as it was.", "In our tests the cohesive energies of Th to Cm missed by up to 1 eV per atom.", "A label such as S1 counts that element's sites, in the structure's order.", "The formation energy is relative to bcc Ba, fcc Ce, tetragonal Pa and orthorhombic S₈.", "Our list of phases has no other structure of this formula, so none was compared.", "Few compounds of Pa have been made, so a missing competing phase is likelier than usual.", "r²SCAN leaves the 4f electron of trivalent Ce at the Fermi level, which can make an insulator a metal. A partly filled 4f shell has several states in r²SCAN, and a calculation can end in one that is up to 0.1 eV per atom above the lowest.", "Protactinium has no stable isotope, so this crystal is radioactive.", "Its two gaps alone don't show whether spin–orbit coupling has inverted the bands.", "Beside the open 4f shell of trivalent Ce, Eu or Yb, the gap in r²SCAN+rVV10 usually opens at the 4f levels, and was 4 to 8 times too narrow in our tests on five oxides.", "With spin–orbit coupling a gap in r²SCAN+rVV10 is usually too narrow, unless the bands are inverted, so it needn't be nearer the real one than the gap without.", "r²SCAN+rVV10 can choose the wrong magnetic order, or give one to a crystal that really has none.", "The moment on Ce is the spin alone, without the orbital moment, which opposes the spin and is usually larger."], "caution": "Some of these results are doubtful; see the notes after them.", "values": {"formation_energy_eV_per_atom": -2.286, "energy_above_hull_meV_per_atom": 0, "cohesive_energy_eV_per_atom": 5.7, "band_gap_eV": 0.37, "gap_is_direct": false, "least_direct_gap_eV": 0.38, "density_g_per_cm3": 4.85, "volume_Å3_per_atom": 28.69, "magnetic_order": "ferromagnetic", "kind_of_order_is_decided_in_this_method": false, "net_moment_μB_per_formula_unit": 1.0, "formation_energy_with_spin_orbit_eV_per_atom": -2.292, "band_gap_with_spin_orbit_eV": 0.18, "dimensions_of_bonding": 3, "is_polar": false, "nearest_neighbours_Å": {"Pa–S": 2.63, "Ce–S": 2.8, "Ba–S": 3.14}, "neighbours": {"Ba": "8 S at 3.14 to 3.66 Å [1 more S at 4.25 Å]", "Ce": "6 S (2 at 2.80, 2 at 2.82 and 2 at 2.83 Å) [CeS₆ octahedron]", "Pa": "6 S (4 at 2.63 and 2 at 2.65 Å) [PaS₆ octahedron]", "S1": "1 Pa at 2.63 Å, 1 Ce at 2.80 Å and 2 Ba at 3.14 and 3.19 Å", "S2": "1 Pa at 2.63 Å, 1 Ce at 2.83 Å and 3 Ba (1 at 3.16, 1 at 3.43 and 1 at 3.64 Å)", "S3": "1 Pa at 2.65 Å, 1 Ce at 2.82 Å and 3 Ba (1 at 3.18, 1 at 3.41 and 1 at 3.66 Å)"}, "lowest_mixture_of_other_formulas": [{"formula": "Ba5Pa3S12", "space_group": "P-62m", "share_of_atoms": 0.667, "formation_energy_eV_per_atom": -2.245, "structure_is_by_analogy": true}, {"formula": "BaCe2S4", "space_group": "Pnma", "share_of_atoms": 0.156, "formation_energy_eV_per_atom": -2.45, "structure_is_by_analogy": true}, {"formula": "Ce3S5", "space_group": "Pnma", "share_of_atoms": 0.089, "formation_energy_eV_per_atom": -2.321, "structure_is_by_analogy": true}, {"formula": "BaCe2S5", "space_group": "P2_1/c", "share_of_atoms": 0.089, "formation_energy_eV_per_atom": -2.202, "structure_is_by_analogy": true}], "energy_above_that_mixture_meV_per_atom": -6}, "structure": {"cell": {"a": 7.24, "b": 7.593, "c": 12.701, "beta": 124.72}, "sites": [["Ba", "4e", 0.2691, 0.0671, 0.7496], ["Ce", "2a", 0, 0, 0], ["Pa", "2d", 0.5, 0, 0.5], ["S", "4e", 0.1609, 0.0279, 0.2586], ["S", "4e", 0.2548, 0.6908, 0.0494], ["S", "4e", 0.3651, 0.2089, 0.0526]], "relaxed_in": "r²SCAN+rVV10", "before_relaxation": {"source": "a calculated one from the Alexandria database", "space_group": "P2_1/c", "cell": {"a": 7.306, "b": 7.617, "c": 12.779, "beta": 124.77}, "sites": [["Ba", "4e", 0.2682, 0.0632, 0.7496], ["Ce", "2a", 0, 0, 0], ["Pa", "2d", 0.5, 0, 0.5], ["S", "4e", 0.1631, 0.0274, 0.2568], ["S", "4e", 0.257, 0.6968, 0.0485], ["S", "4e", 0.3566, 0.2105, 0.0513]]}}, "notes_on_the_results": {"notes": ["Through its 8 S, Ba shares faces with 1 Ce and 1 Pa, edges with 4 Ba, 2 Ce and 2 Pa, and corners with 6 Ba, 1 Ce and 1 Pa. Through its 6 S, Ce shares faces with 2 Ba, edges with 4 Ba, and corners with 2 Ba and 6 Pa. Through its 6 S, Pa shares faces with 2 Ba, edges with 4 Ba, and corners with 2 Ba and 6 Ce.", "The magnetic order is undecided, since the lowest states are too close to rank with confidence. The spins lie 7.2 Å or more apart and hardly couple, so they would be paramagnetic at all but the lowest temperatures.", "The band gap runs from the top of the valence bands at the zone-boundary point k = (0, 0.5, 0.5) in the majority spin to the bottom of the conduction bands at the zone-boundary point k = (0.5, 0, 0) in the other. The least direct gap within one spin lies at the zone-boundary point k = (0.5, 0, 0). Here k is in the reciprocal axes of the conventional cell."]}, "run_times": {"relaxation_and_ground_state": ["The learned potential PET-MAD, first guess at the structure, which DFT may not use (20 atoms): 11 s on 4 vCPUs (AMD EPYC).", "r²SCAN+rVV10 single point, 5 runs: from 12 s (20 atoms, 36 k-points, light settings) to 44 s (20 atoms, 72 k-points, spin-polarised) on 16 vCPUs, summing to 2.4 min.", "r²SCAN+rVV10 relaxation (20 atoms, 72 k-points, spin-polarised, 7 steps): 5.0 min on 16 vCPUs (AMD EPYC).", "r²SCAN+rVV10 single point, 7 runs (spin-polarised): from 23 s (20 atoms, 36 k-points, light settings) to 2.2 min (20 atoms, 96 k-points) on 16 vCPUs, summing to 8.6 min.", "r²SCAN+rVV10 single point with band energies, 3 runs (20 atoms, spin-polarised): from 83 s (24 k-points, bands at 19 k-points) to 3.8 min (72 k-points, bands at 36 k-points) on 16 vCPUs, summing to 7.5 min.", "r²SCAN+rVV10+SOC single point with band energies, 2 runs (20 atoms, 24 k-points): 8.6 min (bands at 19 k-points) and 31 min (with a search for the band edges over many further k-points) on 16 vCPUs.", "Together these used 17 vCPU-hours."]}}